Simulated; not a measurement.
{"formula": "Nb2Rh9Cu", "space_group": "P4/mmm", "property": "electric field gradients and quadrupole couplings", "method": {"name": "r²SCAN", "program": "dft", "known_error": "In our tests on 74 crystals, 83 quadrupole couplings of various elements lay typically 10% from the measured ones, and within 25% four times in five, though small ones can be far off."}, "notes": ["The gradients are for atoms at rest. Vzz is the tensor's principal value of largest size. A coupling is the size of eQVzz/h, for the isotope's tabulated quadrupole moment Q (Stone, IAEA, INDC(NDS)-0833, 2021). A site's number counts its element's sites in the structure's order."], "caution": "Some of these results are doubtful; see the notes after them.", "values": {"sites": {"Nb": {"Vzz_1e21_V_per_m2": -0.79, "asymmetry": 0.0, "isotope": "93Nb", "quadrupole_coupling_size_MHz": 6.13, "highest_NQR_line_MHz": 1.02}, "Rh1": {"Vzz_1e21_V_per_m2": null}, "Rh2": {"Vzz_1e21_V_per_m2": -3.19, "asymmetry": 0.51}, "Rh3": {"Vzz_1e21_V_per_m2": -4.11, "asymmetry": 0.0}, "Rh4": {"Vzz_1e21_V_per_m2": 1.7, "asymmetry": 0.82}, "Cu": {"Vzz_1e21_V_per_m2": 0.76, "asymmetry": 0.0, "Vzz_axis": "along c", "isotope": "63Cu", "quadrupole_coupling_size_MHz": 4.06, "highest_NQR_line_MHz": 2.03}}}, "structure": {"cell": {"a": 3.842, "c": 11.465}, "sites": [["Nb", "2g", 0, 0, 0.3271], ["Rh", "1c", 0.5, 0.5, 0], ["Rh", "2e", 0, 0.5, 0.5], ["Rh", "2h", 0.5, 0.5, 0.3326], ["Rh", "4i", 0, 0.5, 0.164], ["Cu", "1a", 0, 0, 0]], "relaxed_in": "r²SCAN", "starting_structure": "a calculated one from the Alexandria database"}, "ground_state": {"method": "r²SCAN", "program": "dft", "energy_above_hull_meV_per_atom": 25, "magnetic_order": "none"}, "notes_on_the_results": {"notes": ["In 10²¹ V/m², Vzz comes out as +0.77 (asymmetry 0.00) at Rh1. That isn't given as a value, since it changes much with the k-points.", "By Löwdin's projections, Cu's d orbitals hold 9.69 electrons, and dxy + dx²−y² − (dxz + dyz)/2 − dz² is −0.01, with z along the axis of Vzz. These counts move charge from anions to cations, so they compare only between sites with like neighbours, and to about 0.03 electron. A positive imbalance makes Vzz more positive, but uneven p orbitals, which aren't counted, often outweigh it.", "At Nb, Rh2, Rh3 and Rh4, a coarser mesh of k-points may change the gradient by up to a quarter, or by 0.04 × 10²¹ V/m² where it is small.", "Where the asymmetry is near 1, Vzz's sign and axis say little."]}, "run_times": {"this_property": ["r²SCAN single point with electric field gradients (12 atoms, 1,152 k-points): 22 s on 16 vCPUs (Intel Xeon).", "r²SCAN single point with electric field gradients (12 atoms, 486 k-points): 26 s on 4 vCPUs (Intel Xeon).", "r²SCAN single point (12 atoms, 486 k-points): 38 s on 4 vCPUs (Intel Xeon).", "Together these used 10 vCPU-minutes."]}}